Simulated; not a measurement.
{"conductor": "CoSi2 (fluorite)", "boundary": "Σ11 (113)[1-10] symmetric tilt boundary", "disorientation_deg": 50.5, "guest": "H as an interstitial", "series": ["The resistance that guests add to the Σ11 (113)[1-10] symmetric tilt boundary of CoSi2 (fluorite)", "The resistance that H adds to conductors' grain boundaries"], "method": "Landauer transmission at zero bias between two semi-infinite perfect crystals, from plane-wave PAW DFT in our DFT code, in r²SCAN, PBEsol and LAK (the meta-GGA of Lebeda, Aschebrock and Kümmel), all on one structure. The junction's potential comes from a slab of 182 atoms, with about 15 Å or more of each crystal, k-points that span 38 Å or more, a Gaussian smearing of 0.1 eV and no search for lower electronic states. The program then solved that slab again with Fermi–Dirac occupations at 300 K, on k-points that it chose for an error of 1% in the resistance (224 inequivalent ones in r²SCAN, where the table of runs counts the first run's). Each crystal's potential comes from a bulk run of its own. The plane waves fade out smoothly around 510 eV in r²SCAN, 480 eV in PBEsol and 570 eV in LAK. The conductance per area, G, is averaged over the electrons' energies at 300 K, with the atoms at rest, and is summed over 419 inequivalent k-points in r²SCAN, which the program refined. With G₁ and G₂ the perfect crystals' ballistic conductances, the specific resistance is 1/G − (1/G₁ + 1/G₂)/2, a formula that takes the arriving electrons' directions to be randomised. 1 fΩ m² is 10⁻¹⁵ Ω m². Those sizes and methods are of the cell with 2.13 guests per nm². The clean boundary has the same cutoffs, in its own repeat.", "structure_found_by": "The clean boundary is flat, ordered and at 0 K. 2,272 trials on interatomic potentials, ranked by the learned potential PET-MAD, proposed its forms, at the crystal's own composition. r²SCAN relaxed the best in a periodic bicrystal, whose boundaries are about 12 Å apart, and this is the lowest that ended soundly, or the simplest that ties with it. It was then set between two perfect crystals at r²SCAN's lattice, which were held at the offset of that bicrystal's grains, and r²SCAN relaxed the 18 Å between them again, in a slab with about 7 Å or more of each. At 1.07 guests per nm², a learned potential proposed the guest's sites, r²SCAN relaxed 11 of them, and the lowest sound one was taken. Each denser cell starts from that site in a smaller repeat, with no new search, so it needn't be the lowest form at its coverage, and whether it would form wasn't calculated. Every cell was relaxed as a bicrystal with guests at one of its two boundaries, whose grains could part and slide, and then between perfect crystals as the clean one was. The guests are an ordered array, and not a random one. The dilute guest had no moment over 0.1 μB, so no cell has spin.", "tests": "On 15 ordered grain boundaries in 11 conductors, 25 Å of each crystal in the slab changed the resistance by at most 0.5%. Relaxing a region about 10 Å thicker around each of those boundaries changed its resistance by at most 2%. As a second code, SIESTA with TBtrans repeated 200 of our smaller ordered boundaries in PBEsol, on the same structures and by the same formula. Of those, 95 had a guest, and 183 were drawn at random. It gave no result on 2 more. Our DFT code's whole resistance differed from SIESTA's by a median 1.3%, and by at most 20%. In seven null tests, in which the guest was the host's own atom in a shaken supercell, the resistance came within 1.5% of the clean boundary's, and our margin for a real change is twice that. Without the refined run, what the guests add in the main method moved by a median 0.2% of the clean boundary's resistance, and by at most 3%, in 51 cells of 19 cases. A null test at copper's coherent twin was then 3.6% off, so without that run the margin is 7% at a boundary that reflects under a tenth.", "lab_check": "We found no usable measurement of what a known amount of an impurity adds to a boundary's resistance. On elemental metals' clean boundaries this method missed its lab check, as in earlier studies, since real polycrystals resisted up to several times as much.", "the_dilute_site": {"about": "In r²SCAN, PBEsol and RPBE, on r²SCAN's structures, scaled to each method's lattice, at a fixed length and at 0 K. A negative energy favours the boundary over the guest's lowest such site in the bulk. In 20 tests, twice the area moved such an energy by about 0.04 eV on average (3 to 6% of the mean size), and by 0.2 eV at most. The lab check above isn't of these energies.", "sort": "an added atom", "distance_from_the_boundary's_plane_A": 0.1, "segregation_energy_eV": {"r²SCAN": -0.51, "PBEsol": -0.45, "RPBE": -0.48}}, "by_coverage": [{"guests_per_nm2": 1.07, "guests'_spacing_along_their_rows_and_between_those_A": [8.4, 11.1], "results": {"r²SCAN": {"specific_resistance_fOhm_m2": 2.17, "conductance_per_fOhm_m2": 0.2924, "perfect_crystal's_ballistic_conductance_per_fOhm_m2": 0.801, "percent_of_channels_reflected": 63.5, "program's_estimate_of_the_k_sum's_error_in_the_conductance_percent": 0.6}, "PBEsol": {"specific_resistance_fOhm_m2": 2.04, "conductance_per_fOhm_m2": 0.3052, "perfect_crystal's_ballistic_conductance_per_fOhm_m2": 0.81, "percent_of_channels_reflected": 62.3, "program's_estimate_of_the_k_sum's_error_in_the_conductance_percent": 0.6}, "LAK": {"specific_resistance_fOhm_m2": 2.27, "conductance_per_fOhm_m2": 0.2836, "perfect_crystal's_ballistic_conductance_per_fOhm_m2": 0.794, "percent_of_channels_reflected": 64.3, "program's_estimate_of_the_k_sum's_error_in_the_conductance_percent": 0.6}}, "clean_boundary's_specific_resistance_fOhm_m2": {"r²SCAN": 1.96, "PBEsol": 1.85, "LAK": 2.05}, "added_resistance_fOhm_m2": {"r²SCAN": 0.21, "PBEsol": 0.19, "LAK": 0.22}, "added_as_percent_of_the_clean": {"r²SCAN": 11, "PBEsol": 11, "LAK": 11}, "agreement": "All 3 methods with a value have it raise the resistance, by 11%.", "in_r²SCAN": {"guest's_neighbours_within_1.25_times_its_shortest_bonds_A": {"Co": [1.52], "Si": [1.78]}, "widening_over_the_clean_boundary_A": 0.02, "grains'_slide_from_the_start_A": 0.01, "largest_change_in_a_distance_under_3.5_A_from_the_start_A": 0.01, "guest's_Bader_charge_e": "left out, as the program doubted its basins"}}, {"guests_per_nm2": 2.13, "guests'_spacing_along_their_rows_and_between_those_A": [6.5, 7.2], "results": {"r²SCAN": {"specific_resistance_fOhm_m2": 2.43, "conductance_per_fOhm_m2": 0.2717, "perfect_crystal's_ballistic_conductance_per_fOhm_m2": 0.803, "percent_of_channels_reflected": 66.1, "program's_estimate_of_the_k_sum's_error_in_the_conductance_percent": 0.6}, "PBEsol": {"specific_resistance_fOhm_m2": 2.27, "conductance_per_fOhm_m2": 0.2852, "perfect_crystal's_ballistic_conductance_per_fOhm_m2": 0.81, "percent_of_channels_reflected": 64.8, "program's_estimate_of_the_k_sum's_error_in_the_conductance_percent": 0.6}, "LAK": {"specific_resistance_fOhm_m2": 2.56, "conductance_per_fOhm_m2": 0.2623, "perfect_crystal's_ballistic_conductance_per_fOhm_m2": 0.797, "percent_of_channels_reflected": 67.1, "program's_estimate_of_the_k_sum's_error_in_the_conductance_percent": 0.6}}, "clean_boundary's_specific_resistance_fOhm_m2": {"r²SCAN": 1.96, "PBEsol": 1.85, "LAK": 2.05}, "added_resistance_fOhm_m2": {"r²SCAN": 0.47, "PBEsol": 0.42, "LAK": 0.51}, "added_as_percent_of_the_clean": {"r²SCAN": 24, "PBEsol": 23, "LAK": 25}, "agreement": "All 3 methods with a value have it raise the resistance, by 23% to 25%.", "in_r²SCAN": {"guest's_neighbours_within_1.25_times_its_shortest_bonds_A": {"Co": [1.52], "Si": [1.77]}, "widening_over_the_clean_boundary_A": 0.05, "grains'_slide_from_the_start_A": 0.01, "largest_change_in_a_distance_under_3.5_A_from_the_start_A": 0.05, "guest's_Bader_charge_e": "left out, as the program doubted its basins"}}], "the_boundary": {"about": "In r²SCAN, for the clean boundary in the periodic bicrystal. A bond joins unlike atoms within 2.88 Å. An atom is disturbed if its neighbours lie, as a root mean square, over a tenth of the shortest bond from their places in either grain.", "lattice_constants_A": [5.316, 5.316, 5.316], "energy_J_m2": 1.024, "excess_volume_A3_per_A2": 0.06, "repeat's_area_A2": 46.9, "the_boundary's_plane_is": "no mirror or glide plane", "disturbed_atoms_per_nm2": 44.8, "net_bonds_missing_per_nm2": -2.1, "shortest_distances_A": {"bicrystal": {"Co–Co": 2.54, "Co–Si": 2.19, "Si–Si": 2.24}, "bulk": {"Co–Co": 3.76, "Co–Si": 2.3, "Si–Si": 2.66}}}, "structure_at_2.13_guests_per_nm2": {"guest's_place_among_the_atoms_between_counted_from_0": 33, "repeat_in_the_plane_A": [[7.5173, 0.0, 0.0], [1.8793, 6.233, 0.0]], "lower_crystal": {"fills_the_heights_below_A": 2.794, "vectors_A": [[-3.7587, 0.0, 0.0], [1.8793, -6.233, 0.0], [1.8793, -2.8332, 1.6027]], "atoms_A": [["Co", 1.873, 0.636, 0.39], ["Si", 1.873, 1.769, 2.394], ["Si", 1.873, 4.035, 6.4]]}, "atoms_between_A": [["Si", 3.753, 3.467, 3.199], ["Si", 7.511, 3.467, 3.197], ["Co", 7.509, 1.197, 3.59], ["Co", 3.755, 1.197, 3.591], ["Si", 5.632, 5.163, 4.001], ["Si", 1.873, 5.164, 4.001], ["Si", 5.633, 0.634, 4.79], ["Si", 1.873, 0.621, 4.766], ["Co", 3.754, 4.596, 5.216], ["Co", 7.51, 4.601, 5.213], ["Si", 7.504, 2.331, 5.586], ["Si", 3.761, 2.327, 5.592], ["Si", 1.87, 4.038, 6.414], ["Si", 5.635, 4.043, 6.426], ["Co", 1.872, 1.738, 6.76], ["Co", 5.635, 1.754, 6.804], ["Si", 3.745, 5.72, 7.211], ["Si", 7.511, 5.72, 7.213], ["Si", 7.517, 1.188, 7.975], ["Si", 3.748, 1.182, 7.975], ["Co", 1.858, 5.17, 8.481], ["Co", 5.634, 5.171, 8.499], ["Si", 1.878, 2.86, 8.691], ["Si", 5.642, 2.889, 8.758], ["Si", 3.8, 4.578, 9.588], ["Si", 7.459, 4.609, 9.674], ["Co", 3.726, 2.291, 10.019], ["Co", 7.563, 2.338, 10.037], ["Si", 7.483, 0.062, 10.469], ["Si", 5.677, 6.187, 10.553], ["Co", 1.923, 4.045, 10.793], ["Si", 5.642, 1.725, 10.978], ["Si", 1.892, 1.53, 10.986], ["H", 4.892, 4.423, 12.011], ["Co", 7.625, 5.682, 12.028], ["Co", 3.854, 5.527, 12.131], ["Si", 3.637, 3.178, 12.149], ["Si", 7.683, 3.271, 12.153], ["Si", 5.655, 1.541, 13.211], ["Si", 1.877, 1.442, 13.245], ["Si", 5.69, 6.076, 13.584], ["Si", 1.882, 6.085, 13.616], ["Co", 3.753, 2.155, 14.155], ["Co", 7.536, 2.197, 14.156], ["Si", 7.511, 4.467, 14.438], ["Si", 3.738, 4.437, 14.487], ["Si", 5.64, 2.754, 15.398], ["Si", 1.886, 2.759, 15.41], ["Co", 5.633, 5.029, 15.608], ["Co", 1.859, 5.037, 15.63], ["Si", 7.508, 1.054, 16.165], ["Si", 3.753, 1.042, 16.171], ["Si", 7.504, 5.584, 16.903], ["Si", 3.755, 5.584, 16.896], ["Co", 5.63, 1.615, 17.36], ["Co", 1.873, 1.612, 17.363], ["Si", 5.634, 3.911, 17.695], ["Si", 1.869, 3.91, 17.699], ["Si", 7.509, 2.197, 18.545], ["Si", 3.751, 2.197, 18.545], ["Co", 3.752, 4.465, 18.905], ["Co", 7.508, 4.465, 18.914], ["Si", 5.631, 0.491, 19.353], ["Si", 1.87, 0.49, 19.355], ["Si", 5.628, 5.031, 20.123], ["Si", 1.873, 5.031, 20.122], ["Co", 7.509, 1.063, 20.543], ["Co", 3.75, 1.064, 20.542], ["Si", 3.751, 3.336, 20.929], ["Si", 7.508, 3.334, 20.931]], "upper_crystal": {"fills_the_heights_above_A": 21.334, "vectors_A": [[3.7587, 0.0, 0.0], [-1.8793, 6.233, 0.0], [-1.8793, 2.8332, 1.6027]], "atoms_A": [["Co", 7.509, 5.603, 12.519], ["Si", 7.509, 4.47, 14.523], ["Si", 7.509, 2.204, 18.53]]}}, "run_times": ["r²SCAN relaxation between two leads, in our DFT code, 3 runs (121 to 243 atoms): 14 to 33 s each on one H200.", "r²SCAN relaxation of a bicrystal and its third vector, in our DFT code, 4 runs (90 to 181 atoms): 11 to 16 s each on one H200.", "r²SCAN transmission in our DFT code, 3 runs (181 to 363 atoms): 434 to 2,578 s each on one H200.", "PBEsol transmission in our DFT code, 3 runs (181 to 363 atoms): 330 to 1,986 s each on one H200.", "LAK transmission in our DFT code, 3 runs (181 to 363 atoms): 552 to 3,540 s each on one H200."]}